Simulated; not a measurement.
{"formula": "Sc5Mg2Pd2Pt", "space_group": "P4/mbm", "property": "optical response and colour of a metal", "method": {"name": "r²SCAN", "program": "dft", "known_error": "In our tests on 21 metals, its reflectance near 633 nm missed the measured one by 4 percentage points in the median, but by 19 to 28 in copper, TiN and AuAl₂, and in an earlier test by 38 in VN."}, "notes": ["The spectrum is that of independent particles, without local fields or spin–orbit coupling. The free electrons' damping isn't calculated, but taken as 0.1 eV. The transitions between bands are smeared by 0.1 eV, and their lifetimes, which would smooth peaks and dips, are left out.", "A reflectance is a flat surface's at normal incidence, and the colour is that of its mirror reflection in daylight. They and ε are means over polarisations. The film is free-standing and has that mean ε, and the sunlight is AM1.5G. The sphere is far smaller than the wavelength, and a value for a range is a mean over photon energy.", "The lowest plasmon is taken as the first energy at which ε₁ rises through zero with an ε₂ under 2, or under 5 if that zero is sharp. The strongest peak of energy loss can lie far higher. Over 8 eV ε₁ often grazes zero, so the plasmon can be many eV wide, and another zero could have counted. Its energy hasn't been tested against measurement."], "structure": {"cell": {"a": 11.198, "c": 3.339}, "sites": [["Sc", "2c", 0, 0.5, 0.5], ["Sc", "8j", 0.0654, 0.1917, 0.5], ["Mg", "4g", 0.1754, 0.6754, 0], ["Pd", "4g", 0.3665, 0.8665, 0], ["Pt", "2a", 0, 0, 0]], "relaxed_in": "r²SCAN", "starting_structure": "a calculated one from the Alexandria database"}, "values": {"unscreened_plasma_energy_of_free_electrons_eV": 2.75, "least_unscreened_plasma_energy_over_polarisations_eV": 2.44, "polarisation_of_plasmon_and_onset": "along c", "lowest_plasmon_eV": 11.92, "interband_onset_eV": null, "reflectance_percent": {"450 nm": 52, "550 nm": 57, "633 nm": 58, "650 nm": 57}, "permittivity_at_633_nm": {"ε1": -5.0, "ε2": 18}, "interband_ε2": {"0.5 eV": 83, "0.75 eV": 52, "1 eV": 33, "1.25 eV": 25, "1.5 eV": 22, "2 eV": 18, "3 eV": 7.3, "5 eV": 10}, "plasmonic_quality_−ε1/ε2_at_633_nm": 0.28, "colour_CIELAB": {"L*": 80, "a*": -1, "b*": 5, "C*": 5}, "sunlight_absorbed_by_an_opaque_piece_percent": 40, "daylight_through_a_10_nm_film_percent": 29, "width_of_hyperbolic_range_eV": 0.0, "absorption_of_a_small_sphere_in_water_um2_per_um3": {"400 to 700 nm": 25, "700 to 1350 nm": 6.0}, "mean_interband_ε2_from_800_to_2500_nm": 40}, "ground_state": {"method": "r²SCAN", "program": "dft", "energy_above_hull_meV_per_atom": 41, "magnetic_order": "none"}, "notes_on_the_results": {"notes": ["The free electrons' plasma energy is 2.75 eV (2.4 across c and 3.3 along c). The plasmon is given for light polarised along c, where the crystal conducts best. That polarisation's ε₁ first rises through zero at 3.41 eV, but with an ε₂ of 7.3 that is too damped to count as a plasmon. The lowest zero that is sharp, or has little loss, is the plasmon at 11.92 eV.", "Up to 8 eV, the mean ε₂ of the transitions between bands has a local peak of 10 at 5.0 eV. For light polarised along c, the ε₂ of the transitions between bands is already over 1 at 0.3 eV, the lowest energy that is looked at, so no onset is given. A clear window, in which it stays under 1 just above the plasmon, is looked for only where the plasmon lies under 5 eV.", "At 633 nm, depending on the polarisation, it reflects 61% across c and 53% along c, a contrast of 7 points by the unrounded values.", "Between 0.5 and 5 eV, a small sphere of it in water absorbs with its most prominent peak at 3.20 eV, where its cross-section for each volume is 48 μm² per μm³ and ε is −1.2 + 5.7i for the polarisation that absorbs most. The sphere's plasmon needs ε₁ near −3.5 and a small ε₂.", "From 4.67 eV to 5.08 eV, ε₁ is negative for one polarisation and positive for another, and that is the widest of several such stretches. But to count as hyperbolic it has to be larger in size than ε₂ in both, and no such range is 0.05 eV wide. Within that stretch it comes nearest at 4.88 eV, where ε is 2.3 + 11i across c and −2.1 + 9.9i along c."]}, "run_times": {"this_property": ["r²SCAN single point with independent-particle optics (20 atoms, 144 k-points, 72-point k-mesh for the optics, 331 bands, k·p interpolation between the k-points): 6.0 min on 4 vCPUs (Intel Xeon)."]}}